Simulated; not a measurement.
{"formula": "MnRh4Sn2", "space_group": "R-3m", "property": "Bader charges", "method": {"name": "r²SCAN, with Bader's analysis of the density", "program": "our DFT code", "known_error": "In our tests on over 100 crystals, our DFT code's and VASP's mean charges of an element differed by 0.01 e in the median, and by about 0.3 e at most, in perchlorates, where our DFT code's match a calculation with all the electrons."}, "notes": ["Sites are numbered by element in the order of the structure's list, and are given only where an element's atoms differ by 0.05 e or more.", "A Bader charge is not an oxidation state: in a salt it's usually smaller, and in an alloy it also counts how the atoms share the space.", "Our own script averages the atoms' charges, and gives any maximum of the density on a bond between two like atoms of a non-metal or metalloid to those atoms.", "Electrons between the atoms, as in an electride, count as an atom's unless the density has a maximum there.", "The values leave out spin–orbit coupling.", "The remaining notes are on the crystal's structure and ground state.", "r²SCAN can give a metal moments that are too large, or that the real one lacks, and can choose the wrong order."], "values": {"mean_charges_e": {"Mn": 0.88, "Rh": -0.59, "Sn": 0.73}, "charges_of_unlike_sites_e": {"Rh1": -0.51, "Rh2": -0.66}, "mean_basin_volumes_Å3": {"Mn": 10.2, "Rh": 18.7, "Sn": 15.7}}, "structure": {"cell": {"a": 4.343, "c": 21.352}, "sites": [["Mn", "3a", 0, 0, 0], ["Rh", "6c", 0, 0, 0.1239], ["Rh", "6c", 0, 0, 0.3738], ["Sn", "6c", 0, 0, 0.2466]], "relaxed_in": "r²SCAN", "starting_structure": "a calculated one from the Alexandria database"}, "ground_state": {"method": "r²SCAN", "program": "our DFT code", "energy_above_hull_meV_per_atom": 71, "magnetic_order": "antiferromagnetic"}, "run_times": {"this_property": ["Our DFT code, r²SCAN single point with Bader charges (14 atoms, 432 k-points, spin-polarised): 25 s on 16 vCPUs (AMD EPYC)."]}}